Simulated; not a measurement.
{"formula": "Mg2CdCl6", "space_group": "C2/m", "property": "spin–orbit splittings at the band edges", "method": {"name": "r²SCAN with spin–orbit coupling", "program": "dft", "known_error": "In our tests on 11 semiconductors with no atom heavier than tellurium, r²SCAN's split-off energies were typically 5% under the measured ones (in Carrier and Wei, arXiv:cond-mat/0403409), while its gaps are usually too narrow, and its spin splittings have had only one test against measurement (Sakano et al., arXiv:1205.3005)."}, "notes": ["The bands, and so the gap, were made self-consistent with spin–orbit coupling, with no atom moved.", "The crystal has an inversion, which with time reversal keeps every level twofold, so no band's spins are split.", "Coordinates of k are in the reciprocal axes of the conventional cell.", "The remaining notes are on the crystal's structure and ground state.", "The gap of a halide in r²SCAN+rVV10 is typically 25 to 35% too narrow, by our tests."], "values": {"r²SCAN_gap_without_the_coupling_eV": 4.89, "r²SCAN_gap_with_the_coupling_eV": 4.89, "valence_top_at": "near k = (1, 0.06, −0.5)", "conduction_bottom_at": "Γ", "valence_spin_splitting_meV": 0, "valence_spin_splitting_coefficient_α_eV_Å": 0, "conduction_spin_splitting_meV": 0, "conduction_spin_splitting_coefficient_α_eV_Å": 0}, "structure": {"cell": {"a": 15.804, "b": 3.687, "c": 7.27, "beta": 101.3}, "sites": [["Mg", "4i", 0.3313, 0, 0.6635], ["Cd", "2a", 0, 0, 0], ["Cl", "4i", 0.1696, 0, 0.1015], ["Cl", "4i", 0.1704, 0, 0.573], ["Cl", "4i", 0.4933, 0, 0.7427]], "relaxed_in": "r²SCAN+rVV10", "starting_structure": "a calculated one from the Alexandria database"}, "ground_state": {"method": "r²SCAN+rVV10", "program": "dft", "energy_above_hull_meV_per_atom": 7, "magnetic_order": "none"}, "notes_on_the_results": {"notes": ["Without the coupling, neither edge is a threefold level that lies clear of the other bands, so no split-off energy is given."]}, "run_times": {"this_property": ["r²SCAN single point, 2 runs (9 atoms): 9 s (48 k-points) and 20 s (200 k-points) on 4 vCPUs (Intel Xeon).", "r²SCAN single point with band energies, 2 runs (9 atoms, 48 k-points): 8 s (bands at 103 k-points) and 10 s (bands at 22 k-points) on 4 vCPUs.", "r²SCAN+SOC single point with band energies (9 atoms, 48 k-points, with a search for the band edges over many further k-points): 7 s on 16 vCPUs (AMD EPYC).", "Together these used 5.0 vCPU-minutes."]}}